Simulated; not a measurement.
{"formula": "Y8NTe4Se3", "space_group": "R-3m", "property": "relaxed structure and formation energy", "method": {"name": "r²SCAN+rVV10", "program": "dft"}, "notes": ["A learned potential took the relaxation's first steps, and DFT finished it. No distortion of lower symmetry was looked for, except any that an order of spins or orbitals brings, so the crystal may be unstable against one.", "The values with spin–orbit coupling rest on a further run, with no atom moved. All the others leave it out.", "The hull is built from a list of measured and predicted phases of these elements, in the same method. Most of those were relaxed by a learned potential and then loosely by DFT, which in a few left the potential's cell as it was.", "In our tests the cohesive energies of 22 transition metals missed by 0.4 eV per atom on average, and a compound carries its elements' errors in proportion.", "The states at the Fermi level are averaged over about 0.1 eV.", "A label such as Y1 counts that element's sites, in the structure's order.", "Our list of phases has no other structure of this formula, so none was compared."], "values": {"formation_energy_eV_per_atom": -1.754, "energy_above_hull_meV_per_atom": 85, "cohesive_energy_eV_per_atom": 5.36, "band_gap_eV": 0.0, "states_at_fermi_level_per_eV_per_atom": 0.38, "unenhanced_sommerfeld_coefficient_mJ_per_K2_per_mol_of_atoms": 0.89, "density_g_per_cm3": 6.09, "volume_Å3_per_atom": 25.09, "magnetic_order": "none", "formation_energy_with_spin_orbit_eV_per_atom": -1.749, "band_gap_with_spin_orbit_eV": 0.0, "states_at_fermi_level_with_spin_orbit_per_eV_per_atom": 0.38, "dimensions_of_bonding": 3, "is_polar": false, "nearest_neighbours_Å": {"Y–N": 2.51, "Y–Se": 2.8, "Y–Te": 3.06}, "neighbours": {"Y1": "3 Se at 2.80 Å and 3 Te at 3.07 Å [YSe₃Te₃ octahedron, angles 84 to 94°]", "Y2": "1 N at 2.51 Å, 2 Se at 2.86 Å, 3 Te (2 at 3.06 and 1 at 3.35 Å) and 4 Y (2 at 3.46 and 2 at 3.63 Å) [YNSe₂Te₃ octahedron, angles 79 to 99°]", "N": "6 Y at 2.51 Å", "Te1": "6 Y at 3.35 Å", "Te2": "6 Y (4 at 3.06 and 2 at 3.07 Å)", "Se": "6 Y (2 at 2.80 and 4 at 2.86 Å)"}, "lowest_mixture_of_other_formulas": [{"formula": "Y2TeSe", "space_group": "P6_3/mmc", "share_of_atoms": 0.75, "formation_energy_eV_per_atom": -1.85, "structure_is_by_analogy": true}, {"formula": "YN", "space_group": "Fm-3m", "share_of_atoms": 0.125, "formation_energy_eV_per_atom": -2.035, "structure_is_from": "the Materials Project"}, {"formula": "YTe", "space_group": "P6_3/mmc", "share_of_atoms": 0.125, "formation_energy_eV_per_atom": -1.578, "structure_is_by_analogy": true}], "energy_above_that_mixture_meV_per_atom": 85}, "structure": {"cell": {"a": 8.184, "c": 20.764}, "sites": [["Y", "6c", 0, 0, 0.2607], ["Y", "18h", 0.148, 0.852, 0.0663], ["N", "3a", 0, 0, 0], ["Te", "3b", 0, 0, 0.5], ["Te", "9d", 0.5, 0, 0.5], ["Se", "9e", 0.5, 0, 0]], "relaxed_in": "r²SCAN+rVV10", "before_relaxation": {"source": "a calculated one from the Alexandria database", "space_group": "R-3m", "cell": {"a": 8.243, "c": 20.902}, "sites": [["Y", "6c", 0, 0, 0.2604], ["Y", "18h", 0.1471, 0.8529, 0.0666], ["N", "3a", 0, 0, 0], ["Te", "3b", 0, 0, 0.5], ["Te", "9d", 0.5, 0, 0.5], ["Se", "9e", 0.5, 0, 0]]}}, "notes_on_the_results": {"notes": ["Through its 3 Te and 3 Se, Y1 shares edges with 12 Y, and corners with 6 Y (Y–Se/Te–Y 180°). Through its 1 N, 3 Te and 2 Se, Y2 shares edges with 12 Y, and corners with 6 Y (Y–N/Se/Te–Y 180°).", "The formation energy is relative to hcp Y (ferromagnetic in r²SCAN+rVV10, unlike the real metal; the moments lower that metal by about 40 meV per Y atom), N₂ molecules, trigonal Te and trigonal Se.", "The YTe in the mixture lies 35 meV per atom below a measured form, which is in space group Fm-3m (COD 9008769).", "No lower state came from starting with parallel spins."], "on_the_method": {"known_error": "On compounds with a large volume per atom in our tests, it missed measured formation enthalpies by 0.06 eV per atom and volumes by 1.7% on average. Its competing phases and elements may have used any of our builds. Put on one zero, their energies agreed within 0.13 meV per atom in nine of ten, but about one magnetic run in fifty ended in another state."}}, "run_times": {"relaxation_and_ground_state": ["The learned potential PET-MAD, first guess at the structure, which DFT may not use (16 atoms): 13 s on 4 vCPUs (AMD EPYC).", "r²SCAN+rVV10 single point, 2 runs (16 atoms): 36 s (108 k-points, light settings) and 48 s (3×3×3 k-mesh, spin-polarised) on 4 vCPUs (Intel Xeon).", "r²SCAN+rVV10 single point, 3 runs (16 atoms): from 10 s (108 k-points, spin-polarised, light settings) to 46 s (8×8×8 k-mesh) on 16 vCPUs (Intel Xeon), summing to 75 s.", "r²SCAN+rVV10 relaxation (16 atoms, 100 k-points, 5 steps): 29 s on 16 vCPUs (Intel Xeon).", "r²SCAN+rVV10 single point with band energies (16 atoms, 5×5×5 k-mesh, bands at 65 k-points): 28 s on 16 vCPUs (Intel Xeon).", "r²SCAN+rVV10 single point with density of states (16 atoms, 4×4×4 k-mesh, 8×8×8 k-mesh for the density of states): 16 s on 16 vCPUs (Intel Xeon).", "r²SCAN+rVV10+SOC single point with density of states (16 atoms, 4×4×4 k-mesh, 8×8×8 k-mesh for the density of states): 45 s on 16 vCPUs (Intel Xeon).", "Together these used 58 vCPU-minutes."]}}